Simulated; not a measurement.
{"formula": "RbCaAs", "space_group": "P4/nmm", "property": "quasiparticle band gap", "method": {"name": "G₀W₀ from r²SCAN, without phonons or spin–orbit coupling, but for the values that name the coupling", "program": "dft", "known_error": "In our tests on 44 semiconductors without heavy atoms, none an oxide, G₀W₀ from r²SCAN missed the measured band gap by 0.15 eV on average, and was more often too wide."}, "notes": ["For the gap with spin–orbit coupling, each band edge is moved as the coupling moves it in r²SCAN.", "The DFT code gives the quasiparticle levels, and our own scripts extrapolate them in plane waves and k-points and interpolate them onto a denser mesh of k-points.", "Coordinates of k are in the reciprocal axes of the conventional cell."], "values": {"band_gap_eV": 2.58, "gap_type": "indirect", "valence_top_at": "near k = (0.25, 0.25, 0)", "conduction_bottom_at": "Γ", "least_direct_gap_eV": 2.76, "least_direct_gap_at": "Γ", "numerical_error_eV": 0.06, "quasiparticle_weight_at_valence_top": 0.75, "quasiparticle_weight_at_conduction_bottom": 0.79, "gap_between_the_same_states_in_r²SCAN_eV": 1.96, "gap_between_the_same_states_with_bare_exchange_eV": 6.9, "band_gap_with_spin_orbit_eV": 2.57, "least_direct_gap_with_spin_orbit_eV": 2.7}, "structure": {"origin_choice": 2, "cell": {"a": 5.114, "c": 7.887}, "sites": [["Rb", "2c", 0.25, 0.25, 0.3733], ["Ca", "2a", 0.75, 0.25, 0], ["As", "2c", 0.25, 0.25, 0.8135]], "relaxed_in": "r²SCAN+rVV10", "starting_structure": "a calculated one from the Materials Project"}, "ground_state": {"method": "r²SCAN+rVV10", "program": "dft", "energy_above_hull_meV_per_atom": 0, "band_gap_eV": 1.87, "magnetic_order": "none"}, "notes_on_the_results": {"notes": ["G₀W₀ starts from r²SCAN without rVV10, whose gap on this structure is 1.92 eV.", "In r²SCAN+rVV10 the valence-band top is at M, where G₀W₀'s band is too near its own top to tell which is higher.", "On 32 k-points, with the screening and the empty bands cut off at 100 eV, G₀W₀'s gap is an unconverged 2.47 eV. Extrapolating the mesh, from 16 and 32 points, changes that by +0.01 eV. Extrapolating the basis, by runs with harder PAW files and cutoffs of up to 260 eV on a coarser mesh, and by a remainder that is fitted to higher cutoffs in small cells, changes it by +0.10 eV. The numerical error is about ±0.06 eV, mostly from the basis.", "Spin–orbit coupling changes r²SCAN's gap by under 0.02 eV."]}, "run_times": {"this_property": ["G₀W₀@r²SCAN quasiparticle energies with their ground state, 6 runs (6 atoms): from 15 s (4 k-points, 502 bands, 100 eV screening cutoff) to 2.3 min (4 k-points, 1,998 bands, 260 eV screening cutoff) on 4 vCPUs (Intel Xeon), summing to 5.0 min.", "r²SCAN single point, 2 runs (6 atoms): 6 s (75 k-points) and 7 s (192 k-points) on 4 vCPUs (AMD EPYC).", "r²SCAN single point with band energies, 2 runs (6 atoms, 75 k-points): 5 s (bands at 6 k-points) and 10 s (bands at 39 k-points) on 4 vCPUs (AMD EPYC).", "r²SCAN+SOC single point with band energies (6 atoms, 75 k-points, with a search for the band edges over many further k-points): 7 s on 16 vCPUs (AMD EPYC).", "Together these used 24 vCPU-minutes."]}}